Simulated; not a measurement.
{"formula": "MnRuO4", "space_group": "I4_1md", "property": "magnetic moments under pressure", "method": {"name": "r²SCAN+U (U = 1.7 eV on Mn), from cells of slightly less and more volume with the shape and atoms relaxed, at 0 K", "program": "dft", "known_error": "In our tests of r²SCAN on three strongly magnetic metals, the net moment's fall with pressure was within 12% of the measured one in two of them, but three times too small in YFe₂, and in 29 crystals whose d ln m/d ln V was 1 or more, another meta-GGA found no magnetic order in half, and typically differed by a factor of two in the rest."}, "notes": ["The remaining notes are on the crystal's structure and ground state.", "r²SCAN+U can choose the wrong magnetic order, or give one to a crystal that really has none."], "caution": "The crystal's structure or ground state is in some doubt; see the notes after the results.", "structure": {"cell": {"a": 6.367, "c": 5.952}, "sites": [["Mn", "4a", 0, 0, 0], ["Ru", "4a", 0, 0, 0.499], ["O", "8b", 0, 0.1946, 0.2414], ["O", "8b", 0, 0.196, 0.7529]], "relaxed_in": "r²SCAN+U (U = 1.7 eV on Mn)", "starting_structure": "a calculated one from the Alexandria database"}, "values": {"hydrostatic_bulk_modulus_GPa": 201}, "ground_state": {"method": "r²SCAN+U", "program": "dft", "energy_above_hull_meV_per_atom": 8, "magnetic_order": "ferrimagnetic", "kind_of_order_is_decided_in_this_method": false}, "notes_on_the_results": {"notes": ["With 2% less and more volume (steps of 0.02 in ln V), and the shape and atoms relaxed, in the same magnetic order, the pressure changes by +4.35 and −3.68 GPa, which is a bulk modulus of 201 GPa. Each 1% of volume changes a by 0.42% and c by 0.17%.", "The integral of the spin density's size, which is 0.84 μB per atom, changes by −2.98% when squeezed and by +3.39% when stretched, so d ln m/d ln V is 1.59. The net moment changes by −0.016 and +0.037 μB per formula unit.", "The remaining notes are on the crystal's structure and ground state.", "The magnetic order is undecided, since a last start reached a state below the one that is given, and no other orders were tried there.", "Relaxed from the opposed order's symmetrised structure and larger moments, the crystal reaches a state with opposed spins that lies 3.8 meV per Mn or Ru atom below the state that is given. That shifts atoms by up to 0.04 Å, and the gain includes any tilts or other moves that come with it.", "In its magnetic order, a distortion shifts atoms by up to 0.01 Å, which is averaged out in the structure that is given.", "The crystal comes out as a metal with its U, which suits insulators: a U favours moments, and an order of charges or orbitals that would open a gap can be missed.", "The ground state leaves out spin–orbit coupling, which is strong on Ru, and can change or remove the moments, and with them the order and any gap."]}, "run_times": {"this_property": ["r²SCAN+U relaxation in a fixed cell, 8 runs (12 atoms, 9×9×9 k-mesh, spin-polarised): from 47 s (3 steps) to 94 s (5 steps) on 16 vCPUs (AMD EPYC), summing to 8.2 min."]}}